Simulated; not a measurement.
{"formula": "Ir6Zn5Ga", "space_group": "Immm", "property": "relaxed structure and formation energy", "method": {"name": "r²SCAN", "program": "our DFT code", "known_error": "On alloys and other crystals with few anions or none in our tests, it missed measured formation enthalpies by 0.05 eV per atom and volumes by 1.5% on average. Its competing phases and elements may have used any of our builds. Put on one zero, their energies agreed within 0.13 meV per atom in nine of ten, but about one magnetic run in fifty ended in another state."}, "notes": ["A learned potential took the relaxation's first steps, and DFT finished it. No distortion of lower symmetry was looked for, except any that an order of spins or orbitals brings, so the crystal may be unstable against one.", "The values with spin–orbit coupling rest on a further run, with no atom moved. All the others leave it out. In our tests on six compounds, our DFT code and VASP differed by 0.01 eV per atom on average in the coupling's effect on the formation energy.", "The hull is built from a list of measured and predicted phases of these elements, in the same method. Most of those were relaxed by a learned potential and then loosely by DFT, which in a few left the potential's cell as it was.", "In our tests the cohesive energies of 22 transition metals missed by 0.4 eV per atom on average, and a compound carries its elements' errors in proportion.", "The states at the Fermi level are averaged over about 0.1 eV.", "A label such as Ir1 counts that element's sites, in the structure's order.", "The formation energy is relative to fcc Ir, hcp Zn and α-Ga.", "Our list of phases has no other structure of this formula, so none was compared."], "values": {"formation_energy_eV_per_atom": -0.258, "energy_above_hull_meV_per_atom": 37, "cohesive_energy_eV_per_atom": 4.67, "band_gap_eV": 0.0, "states_at_fermi_level_per_eV_per_atom": 0.47, "unenhanced_sommerfeld_coefficient_mJ_per_K2_per_mol_of_atoms": 1.12, "density_g_per_cm3": 15.81, "volume_Å3_per_atom": 13.57, "magnetic_order": "none", "formation_energy_with_spin_orbit_eV_per_atom": -0.235, "band_gap_with_spin_orbit_eV": 0.0, "states_at_fermi_level_with_spin_orbit_per_eV_per_atom": 0.5, "dimensions_of_bonding": 3, "is_polar": false, "nearest_neighbours_Å": {"Ir–Ga": 2.58, "Ir–Zn": 2.59}, "neighbours": {"Ir1": "2 Ga at 2.59 Å, 6 Zn (4 at 2.61 and 2 at 2.62 Å) and 6 Ir (1 at 2.97, 4 at 2.99 and 1 at 3.05 Å)", "Ir2": "1 Ga at 2.58 Å, 7 Zn (2 at 2.59, 2 at 2.60 and 3 at 2.61 Å) and 6 Ir (3 at 2.99 and 3 at 3.03 Å)", "Zn1": "8 Ir (4 at 2.59 and 4 at 2.61 Å), 4 Zn at 3.00 Å and 2 Ga at 3.01 Å", "Zn2": "8 Ir at 2.61 Å and 6 Zn (2 at 2.98, 2 at 3.00 and 2 at 3.01 Å)", "Zn3": "8 Ir (2 at 2.59, 4 at 2.60 and 2 at 2.62 Å), 4 Zn (2 at 2.98 and 2 at 3.01 Å) and 2 Ga at 3.03 Å", "Ga": "8 Ir (4 at 2.58 and 4 at 2.59 Å) and 6 Zn (2 at 3.01 and 4 at 3.03 Å)"}, "lowest_mixture_of_other_formulas": [{"formula": "IrZn", "space_group": "C2/m", "share_of_atoms": 0.667, "formation_energy_eV_per_atom": -0.24, "structure_is_from": "OQMD"}, {"formula": "Ir2ZnGa", "space_group": "Fm-3m", "share_of_atoms": 0.333, "formation_energy_eV_per_atom": -0.406, "structure_is_from": "the Materials Project"}], "energy_above_that_mixture_meV_per_atom": 37}, "structure": {"cell": {"a": 4.249, "b": 6.012, "c": 12.748}, "sites": [["Ir", "4g", 0, 0.2534, 0], ["Ir", "8l", 0, 0.2483, 0.3348], ["Zn", "2b", 0, 0.5, 0.5], ["Zn", "4i", 0, 0, 0.1665], ["Zn", "4j", 0.5, 0, 0.3304], ["Ga", "2c", 0.5, 0.5, 0]], "relaxed_in": "r²SCAN", "before_relaxation": {"source": "a calculated one from the Alexandria database", "space_group": "Immm", "cell": {"a": 4.292, "b": 6.084, "c": 12.895}, "sites": [["Ir", "4g", 0, 0.2539, 0], ["Ir", "8l", 0, 0.2479, 0.3349], ["Zn", "2b", 0, 0.5, 0.5], ["Zn", "4i", 0, 0, 0.1663], ["Zn", "4j", 0.5, 0, 0.3303], ["Ga", "2c", 0.5, 0.5, 0]]}}, "notes_on_the_results": {"notes": ["No lower state came from starting with parallel spins."]}, "run_times": {"relaxation_and_ground_state": ["The learned potential PET-MAD, first guess at the structure, which DFT may not use (12 atoms): 12 s on 4 vCPUs (Intel Xeon).", "Our DFT code, r²SCAN single point, 5 runs (12 atoms): from 8 s (192 k-points, light settings) to 25 s (540 k-points) on 4 vCPUs (AMD EPYC), summing to 78 s.", "Our DFT code, r²SCAN relaxation (12 atoms, 240 k-points, 4 steps): 9 s on 16 vCPUs (AMD EPYC).", "Our DFT code, r²SCAN single point with band energies (12 atoms, 243 k-points, bands at 210 k-points): 13 s on 16 vCPUs (AMD EPYC).", "Our DFT code, r²SCAN single point with density of states (12 atoms, 135 k-points, 1,080-point k-mesh for the density of states): 14 s on 16 vCPUs (AMD EPYC).", "Our DFT code, r²SCAN+SOC single point with density of states (12 atoms, 135 k-points, 1,080-point k-mesh for the density of states): 39 s on 16 vCPUs (AMD EPYC).", "Together these used 26 vCPU-minutes."]}}